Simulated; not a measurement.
{"formula": "Cu2ZnSnS4", "space_group": "Pmn2_1", "property": "second-order optical susceptibility", "method": {"name": "r²SCAN perturbation theory to third order, for the electrons at low frequency with the ions held", "program": "The DFT code, with our own scripts for the figures over directions", "known_error": "The error of these figures isn't known, since our tests against measurement counted no such run."}, "notes": ["The response has local fields but no excitons, and keeps r²SCAN's own gap, which is about 0.4 eV on its k-mesh, though a mesh can miss the band edges.", "Copper's filled 3d levels lie too high in r²SCAN, which often makes the gap far too narrow, so the electrons' response may be several times too large.", "Where a cation has a lone pair, as Pb, Bi and Sn can, r²SCAN can greatly overstate the polar distortion, as it did in PbTiO₃ and Sn₂P₂S₆.", "The values leave out spin–orbit coupling.", "The remaining notes are on the crystal's structure and ground state.", "A real form can lie above another if it is made at high pressure or temperature. DFT can also misrank two forms, as r²SCAN puts rutile above anatase, and hcp Co above bcc.", "r²SCAN puts Cu's and Ag's filled d levels too high, so such a compound's gap is typically 0.6 to 1.1 eV too narrow, and can close."], "caution": "Some of these results are doubtful; see the notes after them.", "values": {"powder_d_pm_per_V": null, "largest_d_with_pump_and_harmonic_polarised_alike_pm_per_V": null}, "structure": {"cell": {"a": 7.607, "b": 6.615, "c": 6.304}, "sites": [["Cu", "4b", 0.2508, 0.1683, 0], ["Zn", "2a", 0, 0.3341, 0.4953], ["Sn", "2a", 0, 0.664, 0.9957], ["S", "2a", 0, 0.3177, 0.867], ["S", "2a", 0, 0.671, 0.383], ["S", "4b", 0.2432, 0.1554, 0.3628]], "relaxed_in": "r²SCAN", "starting_structure": "a calculated one from the Materials Project"}, "ground_state": {"method": "r²SCAN", "program": "dft", "energy_above_hull_meV_per_atom": 10, "magnetic_order": "none"}, "notes_on_the_results": {"notes": ["This run failed a check, so its figures are only in these notes, as calculated, and aren't given as values. In r²SCAN the least direct gap is only 0.39 eV, under our limit of 0.7 eV, below which a response of third order depends strongly on the gap, and may not be converged.", "d = χ⁽²⁾/2 in pm/V, with x, y and z along a, b and c: d₃₃ = +65.2, d₃₁ = +16.8, d₃₂ = −8.77, and symmetry gives the rest.", "Kurtz and Perry's root mean square over orientations, as for a powder, is 31.1 pm/V. With the pump and its harmonic polarised alike, d reaches 65.2 pm/V, along c.", "The electrons' refractive index at low frequency is 2.877 for light polarised along a, 2.966 along b and 3.054 along c. Miller's ratio, the powder's d over the cube of the mean susceptibility of 7.80, is 0.065 pm/V. The run bounds its own numerical error at 0.11 pm/V in an entry of d.", "The remaining notes are on the crystal's structure and ground state.", "Another structure of this formula, a measured one (COD 4328658) in space group I-4, lies 8 meV per atom below the crystal."]}, "run_times": {"this_property": ["r²SCAN DFPT Raman tensors and χ⁽²⁾ with their ground state (16 atoms, 48 k-points, 392-point k-mesh for the density and further k-points of its own for the field's response): 24 min on 16 vCPUs (AMD EPYC)."]}}